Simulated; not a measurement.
{"formula": "Cr3CoRh4", "space_group": "I4/mmm", "property": "electric field gradients and quadrupole couplings", "method": {"name": "r²SCAN", "program": "dft", "known_error": "In our tests on 74 crystals, none a known magnet or with a U, 83 quadrupole couplings lay typically 10% from the measured ones, but small ones can be far off, and in four salts with nearly degenerate d orbitals Fe's Mössbauer splittings were mostly 1.6 to 3 times too large."}, "notes": ["The gradients are for atoms at rest. Vzz is the tensor's principal value of largest size. A coupling is the size of eQVzz/h, for the isotope's tabulated quadrupole moment Q (Stone, IAEA, INDC(NDS)-0833, 2021). A site's number counts its element's sites in the structure's order.", "The gradients are those of the magnetic state, whose order, uneven filling of the orbitals or slight distortion can give a site a gradient or an asymmetry that the structure's symmetry forbids. Where it makes a site's atoms differ, the largest is given. An NQR line leaves out the hyperfine field of that order, which would split it.", "The remaining notes are on the crystal's structure and ground state.", "r²SCAN puts the magnetic metals Cr, Fe and Co too low in energy beside many of their compounds, so one that has been made can seem unstable, most of all where that element is among its competing phases.", "r²SCAN can give a metal moments that are too large, or that the real one lacks, and can choose the wrong order.", "r²SCAN's large moments on Cr made several metals' volumes over 5% too large in our tests."], "caution": "Some of these results are doubtful; see the notes after them.", "values": {"sites": {"Cr1": {"Vzz_1e21_V_per_m2": -0.61, "asymmetry": 0.0, "isotope": "53Cr", "quadrupole_coupling_size_MHz": 2.21, "highest_NQR_line_MHz": 1.11}, "Cr2": {"Vzz_1e21_V_per_m2": -0.91, "asymmetry": 0.0, "isotope": "53Cr", "quadrupole_coupling_size_MHz": 3.3, "highest_NQR_line_MHz": 1.65}, "Co": {"Vzz_1e21_V_per_m2": 1.3, "asymmetry": 0.0, "Vzz_axis": "along c", "isotope": "59Co", "quadrupole_coupling_size_MHz": 13.2, "highest_NQR_line_MHz": 2.83}, "Rh": {"Vzz_1e21_V_per_m2": 2.21, "asymmetry": 0.79}}}, "structure": {"cell": {"a": 3.817, "c": 14.565}, "sites": [["Cr", "2a", 0, 0, 0], ["Cr", "4e", 0, 0, 0.2506], ["Co", "2b", 0, 0, 0.5], ["Rh", "8g", 0, 0.5, 0.1217]], "relaxed_in": "r²SCAN", "starting_structure": "a calculated one from the Alexandria database"}, "ground_state": {"method": "r²SCAN", "program": "dft", "energy_above_hull_meV_per_atom": 24, "magnetic_order": "antiferromagnetic"}, "notes_on_the_results": {"notes": ["By Löwdin's projections, Co's d orbitals hold 7.57 electrons, and dxy + dx²−y² − (dxz + dyz)/2 − dz² is +0.09, with z along the axis of Vzz. These counts move charge from anions to cations, so they compare only between sites with like neighbours, and to about 0.03 electron. A positive imbalance makes Vzz more positive, but uneven p orbitals, which aren't counted, often outweigh it.", "At Cr1, Cr2 and Rh, a coarser mesh of k-points may change the gradient by up to a quarter, or by 0.04 × 10²¹ V/m² where it is small."]}, "run_times": {"this_property": ["r²SCAN single point with electric field gradients, 2 runs (16 atoms, spin-polarised): 69 s (400 k-points) and 1.9 min (864 k-points) on 16 vCPUs (AMD EPYC).", "r²SCAN single point (16 atoms, 400 k-points, spin-polarised): 65 s on 16 vCPUs (AMD EPYC).", "Together these used 67 vCPU-minutes."]}}